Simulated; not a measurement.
{"formula": "LaCu2P2", "space_group": "P-3m1", "property": "Bader charges", "method": {"name": "r²SCAN, with Bader's analysis of the density", "program": "our DFT code", "known_error": "In our tests on over 100 crystals, our DFT code's and VASP's mean charges of an element differed by 0.01 e in the median, and by about 0.3 e at most, in perchlorates, where our DFT code's match a calculation with all the electrons."}, "notes": ["A Bader charge is not an oxidation state: in a salt it's usually smaller, and in an alloy it also counts how the atoms share the space.", "Our own script averages the atoms' charges, and gives any maximum of the density on a bond between two like atoms of a non-metal or metalloid to those atoms.", "Electrons between the atoms, as in an electride, count as an atom's unless the density has a maximum there."], "caution": "The crystal's structure or ground state is in some doubt; see the notes after the results.", "values": {"mean_charges_e": {"La": 1.59, "Cu": 0.26, "P": -1.06}, "mean_basin_volumes_Å3": {"La": 20.9, "Cu": 13.7, "P": 21.9}}, "structure": {"cell": {"a": 3.978, "c": 6.723}, "sites": [["La", "1a", 0, 0, 0], ["Cu", "2d", "1/3", "2/3", 0.3704], ["P", "2d", "1/3", "2/3", 0.7191]], "relaxed_in": "r²SCAN", "starting_structure": "a calculated one from the Alexandria database"}, "ground_state": {"method": "r²SCAN", "program": "our DFT code", "energy_above_hull_meV_per_atom": 33, "magnetic_order": "none"}, "notes_on_the_results": {"notes": ["The remaining notes are on the crystal's structure and ground state.", "Another structure of this formula, one from Alexandria in space group I4/mmm, lies 33 meV per atom below the crystal."]}, "run_times": {"this_property": ["Our DFT code, r²SCAN single point with Bader charges (5 atoms, 1,125 k-points): 23 s on 4 vCPUs (Intel Xeon)."]}}